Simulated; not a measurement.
{"formula": "TiRuIrAl", "space_group": "F-43m", "property": "lattice thermal conductivity", "of": {"temperature_K": 600}, "method": {"name": "the phonons' Boltzmann equation with three-phonon, four-phonon and isotope scattering, and wave-like tunnelling between branches, on forces from r²SCAN", "program": "The DFT code, phono3py 4.13 and FourPhonon 1.3, with our own scripts for the force constants", "known_error": "In our test of r²SCAN near 300 K on 44 crystals that are bonded in three dimensions, it lay typically 13% above single crystals' measured values and 50% above polycrystals', and one in ten was off by a factor of 2."}, "notes": ["The conductivity is a mean over directions, for the perfect lattice as it is at 0 K, whether or not that survives to this temperature.", "The force constants were fitted to the forces in 84 randomly displaced supercells, with Born charges found by perturbation theory with r²SCAN.", "The strongest bonds set the cubic forces' share, which says little of a loosely held atom.", "The carriers' medians are weighted by the heat that each mode carries, and that of the free path needn't be the product of the other two. These medians follow whichever modes still carry the heat, so more scattering can raise them.", "Branches are counted from the lowest at each wavevector.", "The phonons' mesh has 3,375 wavevectors, and a listed mode's share of the heat is that of all its equivalent wavevectors together. The modes nearest Γ also stand for the longer waves that the mesh misses, so their shares, and those of the lowest frequencies, depend on the mesh.", "Tunnelling between branches is in the conductivity, and is left out of the shares of the heat and of the medians.", "The grains' walls are taken to scatter every phonon.", "The crystal is taken as perfectly ordered, and any mixing of its elements on one kind of site, as in a solid solution, would usually lower the conductivity, and greatly if their masses differ widely.", "Wavevectors q are in the reciprocal axes of the conventional cell.", "The values leave out spin–orbit coupling.", "The remaining notes are on the crystal's structure and ground state.", "In an intermetallic compound, boride, carbide or silicide of a transition metal, the gap in r²SCAN can be too wide as well as too narrow."], "structure": {"cell": {"a": 6.061}, "sites": [["Ti", "4a", 0, 0, 0], ["Ru", "4c", 0.25, 0.25, 0.25], ["Ir", "4d", 0.75, 0.75, 0.75], ["Al", "4b", 0.5, 0.5, 0.5]], "relaxed_in": "r²SCAN", "starting_structure": "a calculated one from the Open Quantum Materials Database"}, "values": {"conductivity_W_per_m_K": 12, "isotopically_pure_conductivity_W_per_m_K": 12, "conductivity_in_100_nm_grains_W_per_m_K": 7.8, "frequency_below_which_heat_is_carried_in_100_nm_grains_cm-1": {"50%": 110, "90%": 290}, "percent_of_heat_by_the_lowest_three_branches_in_100_nm_grains": 76, "lattice_thermal_diffusivity_mm2_per_s": 4.0, "isochoric_heat_capacity_MJ_per_m3_K": 2.89, "heat_carriers": {"median_free_path_nm": 30, "median_speed_km_per_s": 3.1, "median_lifetime_ps": 10, "percent_of_heat_capacity_that_carries_half_the_heat": 1.9}, "frequency_below_which_heat_is_carried_cm-1": {"50%": 94, "90%": 261}, "percent_of_heat_by_frequency_cm-1": {"0 to 50": 25, "50 to 100": 29, "100 to 150": 28, "150 to 200": 4, "200 to 250": 2, "250 to 300": 5, "300 to 350": 2, "over 350": 4}, "percent_of_heat_by_branch": {"1": 27, "2": 24, "3": 32, "4": 2, "5": 2, "6": 1, "7 to 12": 11}, "modes_that_carry_the_most_heat": [{"branch": 3, "at": "q = (1/15, 1/15, 1/15)", "equivalent_wavevectors": 8, "frequency_cm-1": 40, "speed_km_per_s": 6.1, "lifetime_ps": 63, "percent_of_heat": 6.5}, {"branch": 3, "at": "q = (2/15, 0, 0)", "equivalent_wavevectors": 6, "frequency_cm-1": 46, "speed_km_per_s": 6.0, "lifetime_ps": 56, "percent_of_heat": 4.0}, {"branch": 3, "at": "q = (1/5, 1/15, 1/15)", "equivalent_wavevectors": 24, "frequency_cm-1": 74, "speed_km_per_s": 5.5, "lifetime_ps": 15, "percent_of_heat": 2.7}, {"branch": 1, "at": "q = (1/5, 1/15, 1/15)", "equivalent_wavevectors": 24, "frequency_cm-1": 43, "speed_km_per_s": 3.4, "lifetime_ps": 31, "percent_of_heat": 2.2}, {"branch": 3, "at": "q = (2/15, 2/15, 0)", "equivalent_wavevectors": 12, "frequency_cm-1": 64, "speed_km_per_s": 5.8, "lifetime_ps": 19, "percent_of_heat": 2.1}, {"branch": 2, "at": "q = (1/15, 1/15, 1/15)", "equivalent_wavevectors": 8, "frequency_cm-1": 23, "speed_km_per_s": 3.6, "lifetime_ps": 58, "percent_of_heat": 2.0}, {"branch": 1, "at": "q = (1/15, 1/15, 1/15)", "equivalent_wavevectors": 8, "frequency_cm-1": 23, "speed_km_per_s": 3.6, "lifetime_ps": 58, "percent_of_heat": 2.0}, {"branch": 2, "at": "q = (1/5, 1/15, 1/15)", "equivalent_wavevectors": 24, "frequency_cm-1": 43, "speed_km_per_s": 3.5, "lifetime_ps": 26, "percent_of_heat": 2.0}], "heat_capacity_weighted_anharmonic_linewidth_percent_of_frequency": 0.72, "cubic_forces_at_classical_thermal_displacements_percent_of_harmonic": 13, "four_phonon_percent_of_heat_carrying_phonons_scattering": 5, "tunnelling_percent_of_conductivity": 1}, "ground_state": {"method": "r²SCAN", "program": "dft", "energy_above_hull_meV_per_atom": 0, "magnetic_order": "none"}, "notes_on_the_results": {"notes": ["The conductivity would be 6% higher without four-phonon scattering, and 2% lower in the relaxation-time approximation.", "Our own correction for the longest sound waves, which phono3py's mesh samples poorly, gives 9% of the conductivity.", "By the fitted force constants, the lowest optical mode at Γ is 215 cm⁻¹, with 46% of its kinetic energy on Ir and 43% on Ru; and the lowest mode of the waves that double the cell, at L, is 127 cm⁻¹, moving the atoms mostly across the wavevector, with 90% of its kinetic energy on Ir. A mode can be low because its atoms are heavy, so these shares needn't show which atom is held most loosely.", "A separate calculation of its harmonic spectrum, by frozen waves, found no imaginary mode at its own wavevectors."]}, "run_times": {"this_property": ["Drawing of randomly displaced supercells: 1 s on 4 vCPUs (Intel Xeon).", "r²SCAN single point, 80 runs: from 10 s (16 atoms, 96 k-points) to 43 s (32 atoms, 90 k-points) on 16 vCPUs (AMD EPYC), summing to 26 min.", "r²SCAN single point, 8 runs (16 atoms): from 21 s (4×4×4 k-mesh) to 33 s (72 k-points) on 4 vCPUs (AMD EPYC), summing to 3.1 min.", "r²SCAN DFPT permittivity and Born charges with their ground state (4 atoms, 9×9×9 k-mesh, 14×14×14 k-mesh for the density and further k-points of its own for the field's response): 32 s on 4 vCPUs (AMD EPYC).", "phono3py and FourPhonon, phonon Boltzmann transport with three-phonon scattering and randomly sampled four-phonon processes, after a fit of force constants to given forces (4 atoms, 3,375 three-phonon q-points): 89 s on 16 vCPUs (Intel Xeon).", "Together these used 7.5 vCPU-hours."]}}